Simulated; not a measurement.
{"formula": "FeWO4Cl", "space_group": "P4/nmm", "property": "relaxed structure and formation energy", "method": {"name": "r²SCAN+U+rVV10 (U = 2.5 eV on Fe and 3 eV on W)", "program": "dft", "known_error": "On oxides and halides with a U in our tests, it missed measured formation enthalpies by 0.03 eV per atom and volumes by 2% on average. Its competing phases and elements may have used one too. Put on one zero, their energies agreed within 0.13 meV per atom in nine of ten, but about one magnetic run in fifty ended in another state."}, "notes": ["A learned potential took the relaxation's first steps, and DFT finished it. No distortion of lower symmetry was looked for, except any that an order of spins or orbitals brings, so the crystal may be unstable against one.", "The values with spin–orbit coupling rest on a further run, with no atom moved and the spins started along c. All the others leave it out.", "The hull is built from a list of measured and predicted phases of these elements, in the same method. Most of those were relaxed by a learned potential and then loosely by DFT, which in a few left the potential's cell as it was.", "The energies of the metals with a U, and of O₂, F₂ and Cl₂, each have a shift that is fitted to measured formation enthalpies.", "The formation energy is relative to Fe's fitted energy, W's fitted energy, O₂'s fitted energy and Cl₂'s fitted energy.", "Our list of phases has no other structure of this formula, so none was compared.", "Its gap is called direct or indirect in the zone of the magnetic cell, which is twice as large as the crystal's primitive cell and folds its bands.", "The formation energy isn't corrected for spin–orbit coupling.", "In our tests on oxides, the gap in r²SCAN with a U missed measured ones by 0.5 eV on average, and was about as often too wide as too narrow.", "r²SCAN+U+rVV10 can choose the wrong magnetic order, or give one to a crystal that really has none."], "values": {"formation_energy_eV_per_atom": -1.81, "energy_above_hull_meV_per_atom": 53, "band_gap_eV": 2.71, "gap_is_direct": false, "least_direct_gap_eV": 2.73, "density_g_per_cm3": 4.92, "volume_Å3_per_atom": 16.36, "magnetic_order": "antiferromagnetic", "kind_of_order_is_decided_in_this_method": true, "net_moment_μB_per_formula_unit": 0.0, "band_gap_with_spin_orbit_eV": 2.68, "dimensions_of_bonding": 3, "is_polar": false, "nearest_neighbours_Å": {"W–O": 1.77, "Fe–O": 1.96, "Fe–Cl": 2.27}, "neighbours": {"Fe": "4 O at 1.96 Å and 2 Cl at 2.27 and 2.78 Å [FeO₄Cl₂ octahedron, uneven bonds, angles 82 to 98°]", "W": "4 O at 1.77 Å [WO₄ tetrahedron]", "O": "1 W at 1.77 Å and 1 Fe at 1.96 Å (W–O–Fe 152°)", "Cl": "2 Fe at 2.27 and 2.78 Å (180° apart)"}, "shortest_distances_of_other_pairs_Å": {"Fe–W": 3.62}, "lowest_mixture_of_other_formulas": [{"formula": "Fe2WO6", "space_group": "Pbcn", "share_of_atoms": 0.429, "formation_energy_eV_per_atom": -1.928, "structure_is_from": "the Materials Project"}, {"formula": "WO3", "space_group": "P2_1/c", "share_of_atoms": 0.381, "formation_energy_eV_per_atom": -2.194, "structure_is_from": "the Materials Project"}, {"formula": "FeCl3", "space_group": "R-3", "share_of_atoms": 0.191, "formation_energy_eV_per_atom": -1.054, "structure_is_from": "the Materials Project"}], "energy_above_that_mixture_meV_per_atom": 53}, "structure": {"origin_choice": 2, "cell": {"a": 6.731, "c": 5.054}, "sites": [["Fe", "2c", 0.25, 0.25, 0.2647], ["W", "2a", 0.75, 0.25, 0], ["O", "8i", 0.25, 0.5374, 0.2076], ["Cl", "2c", 0.25, 0.25, 0.7144]], "relaxed_in": "r²SCAN+U+rVV10 (U = 2.5 eV on Fe and 3 eV on W)", "before_relaxation": {"source": "a calculated one from the Materials Project", "space_group": "P4/nmm", "origin_choice": 2, "cell": {"a": 6.8, "c": 5.577}, "sites": [["Fe", "2c", 0.25, 0.25, 0.2722], ["W", "2a", 0.75, 0.25, 0], ["O", "8i", 0.25, 0.5337, 0.1898], ["Cl", "2c", 0.25, 0.25, 0.6744]]}}, "notes_on_the_results": {"notes": ["Through its 4 O and 2 Cl, Fe shares corners with 2 Fe (Fe–Cl–Fe 180°) and 4 W. Through its 4 O, W shares corners with 4 Fe.", "The crystal's strongest bonds, judged by their lengths, formed layers before its relaxation, and now form a three-dimensional network. A bond that joins them, Fe–Cl, has shortened from 3.33 to 2.78 Å.", "Occupations of the d shells' natural orbitals, out of 1 for each spin, with U = 2.5 eV on Fe and 3 eV on W: Fe, majority 0.99 × 4, 0.98 and minority 0.23 × 2, 0.12, 0.11, 0.09; W, 0.38, 0.37, 0.36 × 2, 0.35 in both spins."]}, "run_times": {"relaxation_and_ground_state": ["r²SCAN+U+rVV10 single point, 9 runs (14 atoms, spin-polarised): from 9 s (54 k-points, light settings) to 19 s (108 k-points, light settings) on 4 vCPUs (AMD EPYC), summing to 1.9 min.", "r²SCAN+U+rVV10 single point, 12 runs (spin-polarised): from 8 s (14 atoms, 150 k-points, light settings) to 25 s (28 atoms, 96 k-points) on 16 vCPUs (AMD EPYC), summing to 2.6 min.", "r²SCAN+U+rVV10 relaxation, 6 runs (spin-polarised): from 18 s (14 atoms, 48 k-points, 8 steps) to 31 s (28 atoms, 36 k-points, 6 steps) on 16 vCPUs (AMD EPYC), summing to 2.5 min.", "r²SCAN+U+rVV10 single point (14 atoms, 48 k-points, light settings): 15 s on 4 vCPUs (AMD EPYC).", "r²SCAN+U+rVV10 single point with band energies, 3 runs (28 atoms, spin-polarised): from 20 s (16 k-points, bands at 8 k-points) to 30 s (96 k-points, bands at 44 k-points) on 16 vCPUs, summing to 72 s.", "r²SCAN+U+rVV10+SOC single point with band energies (28 atoms, 16 k-points, bands at 8 k-points): 2.7 min on 16 vCPUs (AMD EPYC).", "Together these used 2.6 vCPU-hours."]}}